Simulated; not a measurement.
{"formula": "Hf4In2CN", "space_group": "P-3m1", "property": "electric field gradients and quadrupole couplings", "method": {"name": "r²SCAN", "program": "dft", "known_error": "In our tests on 74 crystals, 83 quadrupole couplings of various elements lay typically 10% from the measured ones, and within 25% four times in five, though small ones can be far off."}, "notes": ["The gradients are for atoms at rest. Vzz is the tensor's principal value of largest size. A coupling is the size of eQVzz/h, for the isotope's tabulated quadrupole moment Q (Stone, IAEA, INDC(NDS)-0833, 2021). A site's number counts its element's sites in the structure's order.", "Spin–orbit coupling is left out, which can move the gradients at and beside Hf and In. In our tests it moved some heavy elements' by next to nothing, and Bi's in Bi₂Se₃ by over half."], "caution": "Some of these results are doubtful; see the notes after them.", "values": {"sites": {"Hf1": {"Vzz_1e21_V_per_m2": 13.2, "asymmetry": 0.0, "isotope": "177Hf", "quadrupole_coupling_size_MHz": 1072, "highest_NQR_line_MHz": 230}, "Hf2": {"Vzz_1e21_V_per_m2": 7.79, "asymmetry": 0.0, "isotope": "177Hf", "quadrupole_coupling_size_MHz": 635, "highest_NQR_line_MHz": 136}, "In": {"Vzz_1e21_V_per_m2": -23.7, "asymmetry": 0.0, "Vzz_axis": "along c", "isotope": "115In", "quadrupole_coupling_size_MHz": 443, "highest_NQR_line_MHz": 73.9}, "C": {"Vzz_1e21_V_per_m2": 0.29, "asymmetry": 0.0}, "N": {"Vzz_1e21_V_per_m2": -0.46, "asymmetry": 0.0, "isotope": "14N", "quadrupole_coupling_size_MHz": 0.227, "highest_NQR_line_MHz": 0.17}}}, "structure": {"cell": {"a": 3.281, "c": 14.72}, "sites": [["Hf", "2d", "1/3", "2/3", 0.0836], ["Hf", "2d", "1/3", "2/3", 0.4172], ["In", "2d", "1/3", "2/3", 0.7485], ["C", "1a", 0, 0, 0], ["N", "1b", 0, 0, 0.5]], "relaxed_in": "r²SCAN", "starting_structure": "a calculated one from the Open Quantum Materials Database"}, "ground_state": {"method": "r²SCAN", "program": "dft", "energy_above_hull_meV_per_atom": 3, "magnetic_order": "none"}, "notes_on_the_results": {"notes": ["By Löwdin's projections, In's p orbital along the axis of Vzz holds 1.05 electrons, and the two across it 0.64 each on average. These counts move charge from anions to cations, so they compare only between sites with like neighbours, and to about 0.03 electron. In our tests such counts followed large changes of a gradient, but not always those of about 10%.", "At Hf1, Hf2, C and N, a coarser mesh of k-points may change the gradient by up to a quarter, or by 0.04 × 10²¹ V/m² where it is small."]}, "run_times": {"this_property": ["r²SCAN single point with electric field gradients, 2 runs (8 atoms): 11 s (1,805 k-points) and 27 s (3,528 k-points) on 16 vCPUs (AMD EPYC).", "r²SCAN single point (8 atoms, 900 k-points): 37 s on 4 vCPUs (AMD EPYC).", "Together these used 13 vCPU-minutes."]}}